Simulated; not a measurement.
{"formula": "Gd3NbO7", "space_group": "Pnma", "property": "electronic permittivity and Born charges", "method": {"name": "HSE06 perturbation theory, with the ions held, on the structure from r²SCAN, in its magnetic order", "program": "dft", "known_error": "In our tests of HSE06 on 15 magnetic insulators, beside four in which it gave no value or didn't finish, the electronic permittivity was typically 6% from the measured one, and no crystal's mean error was much over 10%, except in two compounds of Eu, whose values were 20 and 51% too high."}, "notes": ["The indices and the reflectance, at normal incidence, hold well below the gap and above the vibrations, and the polarisability is by Clausius and Mossotti's relation. A single permittivity is a mean over directions, and the single index and the reflectance follow from the mean electronic permittivity. The principal indices are listed lowest first, and the birefringence is their spread.", "Tensors have x along a and y in the plane of a and b, and a Born tensor is that of the atom at its site's listed position, with a row for each direction of the field. An element's sites are numbered in the structure's order.", "The structure's stability wasn't tested in HSE06.", "The remaining notes are on the crystal's structure and ground state.", "In a wide-gap oxide of Ti, V, Nb, Ta, Mo or W, the gap in r²SCAN is typically 0 to 15% below the measured edge of absorption, by our tests.", "r²SCAN can choose the wrong magnetic order, or give one to a crystal that really has none."], "caution": "Some of these results are doubtful; see the notes after them.", "structure": {"cell": {"a": 7.479, "b": 10.679, "c": 7.543}, "sites": [["Gd", "4c", 0.0138, 0.25, 0.2066], ["Gd", "8d", 0.2495, 0.5227, 0.0399], ["Nb", "4c", 0.0037, 0.25, 0.7471], ["O", "4c", 0.2479, 0.25, 0.6652], ["O", "8d", 0.0376, 0.126, 0.9521], ["O", "8d", 0.0431, 0.6121, 0.4087], ["O", "8d", 0.2428, 0.6169, 0.7706]], "relaxed_in": "r²SCAN", "starting_structure": "a calculated one from the Materials Project"}, "values": {"electronic_permittivity": 4.29, "refractive_index": 2.07, "principal_refractive_indices": [2.057, 2.058, 2.095], "birefringence": 0.039, "reflectance_below_the_gap": 0.122, "electronic_polarisability_Å3_per_formula_unit": 18.8, "electronic_permittivity_tensor": [[4.24, 0, 0], [0, 4.39, 0], [0, 0, 4.23]], "born_charges_e": [{"site": "Gd1", "mean": 3.83, "tensor": [[4.14, 0, 0.22], [0, 3.64, 0], [0.08, 0, 3.71]]}, {"site": "Gd2", "mean": 4.12, "tensor": [[3.86, 0.04, -0.06], [-0.02, 4.51, -0.08], [0.06, 0.04, 3.98]]}, {"site": "Nb", "mean": 6.76, "tensor": [[7.09, 0, -1.01], [0, 6.68, 0], [-0.02, 0, 6.5]]}, {"site": "O1", "mean": -2.88, "tensor": [[-5.2, 0, 0.21], [0, -1.84, 0], [0.11, 0, -1.61]]}, {"site": "O2", "mean": -2.67, "tensor": [[-2.22, 0.4, -0.24], [0.21, -2.85, 0.79], [-0.16, 0.81, -2.94]]}, {"site": "O3", "mean": -2.65, "tensor": [[-2.28, 0.51, -0.27], [0.37, -3.22, 1.43], [-0.19, 1.46, -2.45]]}, {"site": "O4", "mean": -2.65, "tensor": [[-2.37, 0, 0.23], [0.03, -2.68, 0.13], [0.34, -0.1, -2.89]]}]}, "ground_state": {"method": "r²SCAN", "program": "dft", "energy_above_hull_meV_per_atom": 6, "magnetic_order": "antiferromagnetic", "kind_of_order_is_decided_in_this_method": false}, "notes_on_the_results": {"notes": ["Those differ slightly, which adds to the error of any difference between the runs, and can by itself fail a check.", "The field's k-mesh was a little too coarse. So HSE06's response is corrected by half of the change that PBEsol shows from that mesh to a converged one, since HSE06's electronic permittivity changed by about that share in our tests. Uncorrected, the mean electronic permittivity is 4.21.", "The remaining notes are on the crystal's structure and ground state.", "The crystal lies 6 meV per atom above another structure of this formula, one from the Materials Project in space group C222_1.", "The magnetic order is undecided, since the lowest states are too close to rank with confidence.", "The gap depends on the order: in r²SCAN and on the same k-points, another state, with a net moment of 7.0 μB per formula unit, has a gap that is 0.12 eV narrower."]}, "run_times": {"this_property": ["HSE06 single point (44 atoms, 4 k-points, spin-polarised): 53 s on 16 vCPUs (Intel Xeon).", "HSE06 DFPT permittivity and Born charges with their ground state (44 atoms, 4 k-points, spin-polarised): 50 min on 32 vCPUs (Intel Xeon).", "PBEsol single point, 2 runs (44 atoms, spin-polarised): 17 s (3×3×3 k-mesh) and 54 s (72 k-points) on 16 vCPUs.", "PBEsol single point with band energies, 2 runs (44 atoms, 72 k-points, spin-polarised): 68 s (bands at 14 k-points) and 84 s (bands at 56 k-points) on 16 vCPUs (Intel Xeon).", "PBEsol DFPT permittivity and Born charges with their ground state (44 atoms, 4 k-points, spin-polarised): 10 min on 16 vCPUs (Intel Xeon).", "PBEsol DFPT permittivity and Born charges with their ground state (44 atoms, 24 k-points, further k-points of its own for the field's response, spin-polarised): 6.8 min on 16 vCPUs (Intel Xeon).", "Together these used 33 vCPU-hours."]}}